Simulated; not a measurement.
{"formula": "La2NiIr2", "space_group": "Immm", "property": "relaxed structure and formation energy", "method": {"name": "r²SCAN", "program": "our DFT code", "known_error": "On alloys and other crystals with few anions or none in our tests, it missed measured formation enthalpies by 0.05 eV per atom and volumes by 1.5% on average. Its competing phases and elements may have used any of our builds. Put on one zero, their energies agreed within 0.13 meV per atom in nine of ten, but about one magnetic run in fifty ended in another state."}, "notes": ["A learned potential took the relaxation's first steps, and DFT finished it. No distortion of lower symmetry was looked for, except any that an order of spins or orbitals brings, so the crystal may be unstable against one.", "The values with spin–orbit coupling rest on a further run, with no atom moved. All the others leave it out. In our tests on six compounds, our DFT code and VASP differed by 0.01 eV per atom on average in the coupling's effect on the formation energy.", "The hull is built from a list of measured and predicted phases of these elements, in the same method. Most of those were relaxed by a learned potential and then loosely by DFT, which in a few left the potential's cell as it was.", "In our tests the cohesive energies of 22 transition metals missed by 0.4 eV per atom on average, and a compound carries its elements' errors in proportion.", "The states at the Fermi level are averaged over about 0.1 eV.", "The formation energy is relative to double hcp La, ferromagnetic fcc Ni and fcc Ir.", "Our list of phases has no other structure of this formula, so none was compared."], "structure": {"cell": {"a": 4.28, "b": 5.672, "c": 8.653}, "sites": [["La", "4i", 0, 0, 0.3047], ["Ni", "2b", 0, 0.5, 0.5], ["Ir", "4g", 0, 0.242, 0]], "relaxed_in": "r²SCAN", "before_relaxation": {"source": "a calculated one from the Alexandria database", "space_group": "Immm", "cell": {"a": 4.315, "b": 5.695, "c": 8.664}, "sites": [["La", "4i", 0, 0, 0.3032], ["Ni", "2b", 0, 0.5, 0.5], ["Ir", "4g", 0, 0.2455, 0]]}}, "values": {"formation_energy_eV_per_atom": -0.621, "energy_above_hull_meV_per_atom": 43, "cohesive_energy_eV_per_atom": 5.97, "band_gap_eV": 0.0, "states_at_fermi_level_per_eV_per_atom": 0.43, "unenhanced_sommerfeld_coefficient_mJ_per_K2_per_mol_of_atoms": 1.01, "density_g_per_cm3": 11.4, "volume_Å3_per_atom": 21.01, "magnetic_order": "none", "formation_energy_with_spin_orbit_eV_per_atom": -0.609, "band_gap_with_spin_orbit_eV": 0.0, "states_at_fermi_level_with_spin_orbit_per_eV_per_atom": 0.43, "dimensions_of_bonding": 3, "is_polar": false, "nearest_neighbours_Å": {"Ni–Ir": 2.54, "La–Ir": 2.97}, "neighbours": {"La": "6 Ir (2 at 2.97 and 4 at 3.09 Å), 4 Ni (2 at 3.30 and 2 at 3.40 Å) and 5 La (1 at 3.38 and 4 at 3.68 Å)", "Ni": "4 Ir at 2.54 Å and 8 La (4 at 3.30 and 4 at 3.40 Å) [icosahedron]", "Ir": "2 Ni at 2.54 Å, 2 Ir at 2.74 and 2.93 Å and 6 La (2 at 2.97 and 4 at 3.09 Å)"}, "lowest_mixture_of_other_formulas": [{"formula": "LaIr", "space_group": "P6_3/mmc", "share_of_atoms": 0.6, "formation_energy_eV_per_atom": -0.8, "structure_is_from": "Alexandria"}, {"formula": "LaNi5", "space_group": "P6/mmm", "share_of_atoms": 0.2, "formation_energy_eV_per_atom": -0.235, "structure_is_from": "the Materials Project"}, {"formula": "La2NiIr3", "space_group": "R-3m", "share_of_atoms": 0.2, "formation_energy_eV_per_atom": -0.683, "structure_is_by_analogy": true}], "energy_above_that_mixture_meV_per_atom": 43}, "notes_on_the_results": {"notes": ["The relaxed crystal is itself among the listed phases, one from Alexandria.", "No lower state came from starting with parallel or opposed spins."]}, "run_times": {"relaxation_and_ground_state": ["The learned potential PET-OMat, first guess at the structure, which DFT may not use (5 atoms): 10 s on 4 vCPUs (AMD EPYC).", "Our DFT code, r²SCAN single point, 9 runs: from 7 s (5 atoms, 96 k-points, spin-polarised) to 27 s (10 atoms, 144 k-points, spin-polarised, light settings) on 4 vCPUs (AMD EPYC), summing to 1.9 min.", "Our DFT code, r²SCAN single point, 3 runs (10 atoms, spin-polarised, light settings): from 13 s (144 k-points) to 15 s (192 k-points) on 16 vCPUs (AMD EPYC), summing to 41 s.", "Our DFT code, r²SCAN relaxation (5 atoms, 432 k-points, 5 steps): 15 s on 4 vCPUs (AMD EPYC).", "Our DFT code, r²SCAN single point with band energies (5 atoms, 576 k-points, bands at 348 k-points): 10 s on 16 vCPUs (AMD EPYC).", "Our DFT code, r²SCAN single point with density of states (5 atoms, 256 k-points, 2,048-point k-mesh for the density of states): 15 s on 4 vCPUs (AMD EPYC).", "Our DFT code, r²SCAN+SOC single point with density of states (5 atoms, 256 k-points, 2,048-point k-mesh for the density of states): 22 s on 16 vCPUs (AMD EPYC).", "Together these used 30 vCPU-minutes."]}}